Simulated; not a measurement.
{"formula": "PuBr2Cl2", "space_group": "Cmmm", "property": "orbital make-up of the electronic states", "method": {"name": "r²SCAN+rVV10, with Löwdin's projections of the states", "program": "our DFT code", "known_error": "In our tests on 61 crystals, our DFT code and VASP agreed within 0.05 eV on a centre and 1 point on a share nine times in ten, but another choice of orbitals often changes a share by 10 to 60% of itself, and typically moves a centre by 0.1 eV, or by 0.3 for an early metal's d and 0.7 for a metal's p."}, "notes": ["Our DFT code projects the states on free atoms' orbitals, made orthogonal by Löwdin's method, and our own script averages over energy, so counts and shares are approximate.", "A shell's centre is the mean energy of the middle 80% of its filled states, over all its element's atoms, and its marks are the means around their 10% and 90% points. Its count includes its share of the bonds, so a formally empty shell has one too.", "Energies are from the valence-band top, and states are counted down to −12 eV, or −17 for Pu 6d, Br 4p and Cl 3p. A shell may have gaps between its marks, so its centre is a mean and needn't be a level. Weight in a distant band can pull a mark far out, and the centre too.", "In reality the 5f states of Pu are much changed by spin–orbit coupling and by correlation, which are left out, so their figures are only a rough guide.", "The shares of the highest filled and the lowest empty state are means over any states that are degenerate with them. Those within 0.3 eV can differ, since a flatter band nearby can outweigh that state.", "The rest of the states lies in shells that aren't named, such as most elements' outer s, or in no orbital, as between the atoms. Most metals' empty p shells aren't projected on, so their neighbours' counts and shares take in part of that weight.", "The d shell of Pu is wide enough to take in part of the neighbours' states, so its weight in the filled states can be too high.", "These states are calculated without spin–orbit coupling, which would split Br 4p.", "The remaining notes are on the crystal's structure and ground state.", "A partly filled 5f shell has several states in r²SCAN, and a calculation can end in one that is up to 0.1 eV per atom above the lowest, with another gap and another ranking of the magnetic orders.", "r²SCAN puts the filled 5f levels of plutonium too high and the empty ones too low, so the real gap may be much wider than r²SCAN's, as it was by 1.5 to 2 eV in our tests of three dioxides.", "With spin–orbit coupling a gap in r²SCAN+rVV10 is usually too narrow, so it needn't be nearer the real one than the gap without.", "r²SCAN+rVV10 can choose the wrong magnetic order, or give one to a crystal that really has none."], "caution": "The crystal's structure or ground state is in some doubt; see the notes after the results.", "values": {"filled_shells": {"Pu 6d": {"electrons_per_atom": 2.2, "centre_eV": null, "lower_mark_eV": null, "upper_mark_eV": -1.6}, "Pu 5f": {"electrons_per_atom": 5.0, "centre_eV": -1.13, "lower_mark_eV": -2.1, "upper_mark_eV": -0.3}, "Br 4p": {"electrons_per_atom": 5.1, "centre_eV": -1.87, "lower_mark_eV": -3.0, "upper_mark_eV": -0.7}, "Cl 3p": {"electrons_per_atom": 5.2, "centre_eV": -1.78, "lower_mark_eV": -3.0, "upper_mark_eV": -0.7}}, "shares_within_0.3_eV_of_the_valence_band_top_percent": {"Pu 5f": 62, "Cl 3p": 21, "Br 4p": 16, "the rest": 1}, "shares_within_0.3_eV_of_the_conduction_band_bottom_percent": {"Pu 5f": 80, "Cl 3p": 13, "Br 4p": 5, "Pu 6d": 1, "the rest": 1}, "shares_of_the_highest_filled_state_percent": {"Pu 5f": 67, "Cl 3p": 16, "Br 4p": 15, "the rest": 1}, "shares_of_the_lowest_empty_state_percent": {"Pu 5f": 91, "Cl 3p": 5, "Br 4p": 2, "the rest": 1}, "other_spins_edge_below_the_valence_band_top_eV": 0.41, "other_spins_edge_above_the_conduction_band_bottom_eV": 1.29, "top_and_bottom_have_opposite_spins": false}, "structure": {"cell": {"a": 8.383, "b": 8.68, "c": 4.31}, "sites": [["Pu", "2a", 0, 0, 0], ["Br", "4h", 0.2192, 0, 0.5], ["Cl", "4i", 0, 0.2877, 0]], "relaxed_in": "r²SCAN+rVV10", "starting_structure": "a calculated one from the Open Quantum Materials Database"}, "ground_state": {"method": "r²SCAN+rVV10", "program": "our DFT code", "energy_above_hull_meV_per_atom": 64, "magnetic_order": "ferromagnetic", "kind_of_order_is_decided_in_this_method": false}, "notes_on_the_results": {"notes": ["Part of Pu 6d lies far down, among the s bands, which pull its lower mark down to −14.1 eV, and can pull its centre too, which comes out at −4.76 eV, so neither is given as a value.", "The remaining notes are on the crystal's structure and ground state.", "The crystal's relaxation began in space group Immm with 10 atoms in the primitive cell, and ended within 0.03 Å of the higher symmetry of space group Cmmm.", "The ground state's moments on plutonium are the spins alone, without the orbital moments that spin–orbit coupling brings. The real moments on plutonium, and their order, may be quite different, or they may vanish.", "The magnetic order is undecided, since the lowest states are too close to rank with confidence.", "The gap depends on the order: in r²SCAN+rVV10 and on the same k-points, another state, with opposed spins and no net moment, has a gap that is 0.09 eV wider."]}, "run_times": {"this_property": ["Our DFT code, r²SCAN+rVV10 single point with density of states (10 atoms, 5×5×5 k-mesh, 9×9×9 k-mesh for the density of states, spin-polarised): 44 s on 16 vCPUs (AMD EPYC)."]}}